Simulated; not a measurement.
{"formula": "RbVOF3", "space_group": "Pbam", "property": "phonon spectrum", "method": {"name": "harmonic phonons by finite displacements in r²SCAN+U", "program": "The DFT code for the forces and phonopy 4.13 for the interpolation, with our own scripts for the force constants and sums", "known_error": "In our tests of r²SCAN on magnetic insulators, mostly with a U, the highest optical frequency at Γ, without any longitudinal shift, was typically 1% from the measured one and at worst 35% (17 crystals), and the entropy, which lacks the spins' part, up to 22% too low (4)."}, "notes": ["The force constants are from frozen waves at 8 distinct wavevectors, on a superlattice that is at least 7 Å across.", "Its magnetic state has less symmetry than its space group, as has any distortion that comes with it, which can split modes, and where it makes two kinds of one named point, the softer is listed.", "The LO–TO splitting is from Born charges and ε∞ found by perturbation theory with PBEsol+U, on the crystal as relaxed in PBEsol+U, with a U of 2.4 eV on V, so the longitudinal modes and the highest frequency are less sure than the rest.", "The optical frequencies at Γ are without the shift of the longitudinal modes.", "On a superlattice under 10 Å across the displacements may be off by 5% or more, since it has few of the long waves on which they rest.", "The sums over the modes are given whether or not the crystal survives to each temperature, and leave out anharmonicity, thermal expansion and the spins' part.", "An instability between the calculated wavevectors could be missed, as could a weak one to a uniform strain.", "The Debye temperature is that of a Debye spectrum with the same mean frequency, and can lie far from the usual one, which rests on the sound waves.", "The dispersion's lines are in the reciprocal axes of the conventional cell, and run from Γ up to the wave that doubles the primitive cell. A point with * is interpolated, which is least sure for the lowest branches, and can make a real mode imaginary. At ζ = 0 the longitudinal modes have their shift for that direction. On a superlattice under 10 Å across, a low mode with * can be off by half or more, as one was in our test of HfVGe. Here the interpolation may well make the lowest modes too soft.", "Wavevectors q are in the reciprocal axes of the conventional cell.", "The remaining notes are on the crystal's structure and ground state.", "In our tests on five chlorides and bromides, the gap in r²SCAN with a U was up to 1.5 eV too narrow. We have tested no fluoride, whose gap may be several eV too narrow.", "r²SCAN+U can choose the wrong magnetic order, or give one to a crystal that really has none.", "A U can give moments to a compound with one d electron that really has none, as it does the metal SrVO₃, and VO₂, whose ions really pair."], "caution": "Some of these results are doubtful; see the notes after them.", "values": {"has_imaginary_modes": false, "highest_frequency_cm-1": 1061, "optical_frequencies_at_gamma_cm-1": [38, 39, 44, 48, 56, 63, 63, 67, 74, 80, 81, 83, 90, 94, 95, 97, 99, 102, 104, 143, 145, 150, 157, 173, 174, 183, 185, 190, 193, 204, 206, 209, 212, 217, 218, 223, 232, 242, 243, 258, 260, 277, 279, 292, 293, 300, 303, 306, 314, 321, 327, 354, 355, 479, 483, 501, 501, 502, 503, 503, 503, 537, 546, 572, 602, 1014, 1015, 1028, 1033], "highest_longitudinal_frequency_at_gamma_cm-1": 1061, "frequencies_at_zone_boundary_cm-1": {"q = (1/2, 0, 1/2)": [20, 20, 40, 40, 68, 68, 74, 74, 77, 77, 83, 83, 88, 88, 93, 93, 98, 98, 99, 99, 108, 108, 114, 114, 121, 121, 177, 177, 181, 181, 195, 195, 212, 212, 212, 212, 254, 254, 256, 256, 267, 267, 286, 286, 295, 295, 306, 306, 310, 310, 341, 341, 413, 413, 440, 440, 441, 441, 458, 458, 524, 524, 529, 529, 583, 583, 589, 589, 1012, 1012, 1020, 1020], "q = (0, 1/2, 0)": [23, 23, 24, 24, 40, 40, 51, 51, 61, 61, 68, 68, 85, 85, 89, 89, 93, 93, 102, 102, 112, 112, 144, 144, 154, 154, 173, 173, 183, 183, 192, 192, 205, 205, 211, 211, 217, 217, 228, 228, 244, 244, 259, 259, 278, 278, 292, 292, 304, 304, 313, 313, 325, 325, 354, 354, 481, 481, 501, 501, 503, 503, 507, 507, 559, 559, 611, 611, 1016, 1016, 1031, 1031], "q = (0, 0, 1/2)": [29, 35, 41, 53, 54, 57, 62, 70, 76, 81, 83, 85, 89, 93, 94, 96, 97, 100, 102, 102, 107, 108, 111, 112, 116, 131, 174, 176, 180, 182, 195, 200, 211, 211, 214, 220, 252, 258, 260, 262, 266, 268, 278, 288, 288, 295, 303, 303, 304, 306, 340, 340, 411, 415, 441, 442, 442, 448, 458, 459, 521, 524, 530, 535, 584, 586, 588, 592, 1003, 1007, 1016, 1020], "q = (1/2, 1/2, 1/2)": [30, 30, 33, 33, 68, 68, 72, 72, 78, 78, 84, 84, 88, 88, 90, 90, 100, 100, 101, 101, 106, 106, 114, 114, 121, 121, 177, 177, 180, 180, 195, 195, 212, 212, 213, 213, 254, 254, 256, 256, 267, 267, 286, 286, 295, 295, 306, 306, 310, 310, 341, 341, 413, 413, 440, 440, 441, 441, 458, 458, 524, 524, 529, 529, 583, 583, 589, 589, 1012, 1012, 1020, 1020], "q = (0, 1/2, 1/2)": [32, 32, 48, 48, 57, 57, 62, 62, 81, 81, 83, 83, 89, 89, 98, 98, 98, 98, 104, 104, 108, 108, 109, 109, 123, 123, 175, 175, 181, 181, 198, 198, 213, 213, 215, 215, 257, 257, 259, 259, 267, 267, 281, 281, 293, 293, 303, 303, 305, 305, 340, 340, 413, 413, 441, 441, 445, 445, 458, 458, 522, 522, 533, 533, 584, 584, 590, 590, 1005, 1005, 1018, 1018], "q = (1/2, 1/2, 0)": [44, 44, 52, 52, 52, 52, 63, 63, 66, 66, 68, 68, 74, 74, 80, 80, 98, 98, 100, 100, 102, 102, 145, 145, 146, 146, 174, 174, 181, 181, 190, 190, 206, 206, 213, 213, 219, 219, 225, 225, 245, 245, 258, 258, 280, 280, 292, 292, 304, 304, 318, 318, 326, 326, 356, 356, 487, 487, 499, 499, 501, 501, 503, 503, 546, 546, 561, 561, 1037, 1037, 1051, 1051], "q = (1/2, 0, 0)": [49, 49, 51, 51, 53, 53, 60, 60, 67, 67, 67, 67, 72, 72, 76, 76, 97, 97, 98, 98, 108, 108, 144, 144, 148, 148, 174, 174, 181, 181, 190, 190, 206, 206, 213, 213, 219, 219, 224, 224, 245, 245, 258, 258, 280, 280, 292, 292, 305, 305, 318, 318, 326, 326, 356, 356, 485, 485, 501, 501, 501, 501, 503, 503, 545, 545, 560, 560, 1036, 1036, 1053, 1053]}, "dispersion_cm-1": {"(ζ, 0, 0)": {"ζ = 0": [0, 0, 0, 38, 39, 44, 48, 56, 63, 64, 67, 74, 80, 81, 87, 90, 94, 95, 97, 99, 104, 127, 143, 146, 149, 157, 173, 174, 183, 185, 190, 193, 204, 206, 209, 212, 217, 218, 223, 232, 243, 248, 258, 260, 277, 279, 292, 293, 300, 303, 314, 320, 321, 327, 354, 355, 479, 483, 501, 501, 502, 503, 503, 518, 537, 546, 572, 607, 1015, 1028, 1033, 1061], "ζ = 1/4*": [27, 28, 37, 47, 48, 49, 52, 60, 62, 66, 67, 69, 76, 78, 81, 87, 94, 95, 96, 103, 103, 121, 142, 146, 147, 154, 173, 175, 182, 183, 189, 192, 205, 206, 211, 213, 218, 219, 224, 228, 244, 247, 258, 258, 278, 279, 292, 292, 303, 304, 316, 316, 325, 327, 355, 356, 481, 485, 499, 501, 501, 503, 503, 514, 541, 545, 562, 585, 1026, 1035, 1041, 1059], "ζ = 1/2": [49, 49, 51, 51, 53, 53, 60, 60, 67, 67, 67, 67, 72, 72, 76, 76, 97, 97, 98, 98, 108, 108, 144, 144, 148, 148, 174, 174, 181, 181, 190, 190, 206, 206, 213, 213, 219, 219, 224, 224, 245, 245, 258, 258, 280, 280, 292, 292, 305, 305, 318, 318, 326, 326, 356, 356, 485, 485, 501, 501, 501, 501, 503, 503, 545, 545, 560, 560, 1036, 1036, 1053, 1053]}, "(0, ζ, 0)": {"ζ = 0": [0, 0, 0, 38, 39, 44, 48, 56, 63, 63, 67, 74, 81, 83, 90, 92, 94, 95, 97, 102, 104, 117, 143, 145, 150, 157, 173, 174, 183, 185, 190, 193, 204, 206, 209, 214, 217, 218, 223, 232, 242, 244, 258, 260, 277, 279, 292, 293, 300, 307, 308, 320, 321, 327, 354, 355, 479, 483, 501, 501, 503, 503, 503, 513, 546, 572, 602, 612, 1014, 1019, 1028, 1033], "ζ = 1/4*": [12, 12, 21, 33, 34, 47, 48, 58, 59, 63, 67, 69, 82, 87, 89, 90, 92, 95, 99, 104, 106, 116, 143, 145, 151, 156, 173, 174, 183, 184, 191, 193, 204, 206, 210, 213, 217, 218, 225, 230, 242, 244, 258, 260, 277, 278, 292, 293, 301, 307, 309, 318, 323, 327, 354, 355, 480, 482, 501, 501, 503, 503, 504, 511, 550, 568, 606, 612, 1014, 1018, 1029, 1033], "ζ = 1/2": [23, 23, 24, 24, 40, 40, 51, 51, 61, 61, 68, 68, 85, 85, 89, 89, 93, 93, 102, 102, 112, 112, 144, 144, 154, 154, 173, 173, 183, 183, 192, 192, 205, 205, 211, 211, 217, 217, 228, 228, 244, 244, 259, 259, 278, 278, 292, 292, 304, 304, 313, 313, 325, 325, 354, 354, 481, 481, 501, 501, 503, 503, 507, 507, 559, 559, 611, 611, 1016, 1016, 1031, 1031]}, "(0, 0, ζ)": {"ζ = 0": [0, 0, 0, 38, 39, 44, 48, 56, 63, 63, 67, 74, 80, 81, 83, 90, 95, 97, 99, 102, 104, 107, 143, 145, 149, 157, 173, 174, 183, 185, 190, 193, 204, 206, 209, 212, 217, 219, 223, 232, 242, 243, 258, 260, 277, 279, 292, 300, 303, 307, 314, 321, 327, 336, 354, 355, 479, 483, 501, 501, 502, 503, 503, 537, 546, 572, 602, 612, 1014, 1015, 1028, 1033], "ζ = 1/4*": [47, 48, 53, 55, 55, 60, 64, 65, 68, 72, 82, 84, 86, 87, 87, 88, 91, 106, 120, 121, 125, 130, 131, 132, 138, 148, 164, 168, 180, 188, 191, 194, 194, 198, 213, 214, 227, 227, 247, 248, 259, 259, 279, 279, 289, 295, 304, 306, 311, 313, 340, 345, 348, 348, 370, 378, 455, 459, 464, 472, 522, 526, 537, 552, 565, 575, 595, 606, 1008, 1011, 1022, 1026], "ζ = 1/2": [29, 35, 41, 53, 54, 57, 62, 70, 76, 81, 83, 85, 89, 93, 94, 96, 97, 100, 102, 102, 107, 108, 111, 112, 116, 131, 174, 176, 180, 182, 195, 200, 211, 211, 214, 220, 252, 258, 260, 262, 266, 268, 278, 288, 288, 295, 303, 303, 304, 306, 340, 340, 411, 415, 441, 442, 442, 448, 458, 459, 521, 524, 530, 535, 584, 586, 588, 592, 1003, 1007, 1016, 1020]}}, "density_of_states": {"bin_width_cm-1": 100, "percent_of_modes": [24, 21, 19, 12, 7, 11, 0, 0, 0, 0, 6]}, "mean_frequency_cm-1": 285, "mean_frequency_by_element_cm-1": {"Rb": 76, "V": 353, "O": 407, "F": 291}, "debye_temperature_of_the_mean_frequency_K": 547, "widest_gap_cm-1": 391, "branch_groups": [{"branches": 68, "range_cm-1": [0, 612], "kinetic_energy_percent": {"F": 53, "Rb": 18, "V": 16, "O": 13}}, {"branches": 4, "range_cm-1": [1003, 1061], "kinetic_energy_percent": {"O": 76, "V": 24}}], "zero_point_energy_meV_per_atom": 53.0, "vibrational_free_energy_meV_per_atom": {"50 K": 52, "100 K": 49, "200 K": 33, "298 K": 9, "600 K": -105, "1000 K": -313}, "vibrational_entropy_J_per_K_mol_atoms": {"50 K": 3.7, "100 K": 9.8, "200 K": 20.1, "298 K": 27.8, "600 K": 43.4, "1000 K": 55.7}, "isochoric_heat_capacity_J_per_K_mol_atoms": {"50 K": 6.1, "100 K": 11.8, "200 K": 17.9, "298 K": 20.7, "600 K": 23.5, "1000 K": 24.4}, "isochoric_specific_heat_at_298_K_J_per_g_K": 0.592, "mean_on_site_force_constant_N_per_m": {"Rb": 34, "V": 568, "O": 283, "F": 123}, "rms_displacement_along_one_axis_at_298_K_Å": null, "rms_displacement_along_one_axis_at_0_K_Å": null, "rms_displacement_by_axis_at_298_K_Å": null}, "structure": {"cell": {"a": 6.746, "b": 14.847, "c": 3.87}, "sites": [["Rb", "4g", 0.193, 0.1682, 0], ["V", "4h", 0.1569, 0.4127, 0.5], ["O", "4h", 0.1114, 0.891, 0.5], ["F", "4g", 0.1101, 0.4145, 0], ["F", "4h", 0.0325, 0.2985, 0.5], ["F", "4h", 0.1553, 0.5438, 0.5]], "relaxed_in": "r²SCAN+U (U = 1 eV on V)", "starting_structure": "a calculated one from the Materials Project"}, "ground_state": {"method": "r²SCAN+U", "program": "dft", "energy_above_hull_meV_per_atom": 3, "magnetic_order": "antiferromagnetic"}, "notes_on_the_results": {"notes": ["The zone's boundary is listed only where a wave doubles the cell. The softest mode there has 55% of its kinetic energy on Rb and 36% on F.", "Every element moves unusually far, at least in one direction, so the interpolation may have made a sound branch too soft. So the displacements are unsettled and may be far off, and the sums at 50 to 200 K are less sure than the rest.", "The forces are those of its calculated antiferromagnetic order at 0 K."]}, "run_times": {"this_property": ["r²SCAN+U single point, 203 runs (spin-polarised): from 22 s (48 atoms, 24 k-points) to 2.0 min (96 atoms, 12 k-points) on 16 vCPUs, summing to 3.4 h.", "PBEsol+U single point, 3 runs (48 atoms, spin-polarised): from 13 s (18 k-points) to 35 s (75 k-points) on 16 vCPUs (AMD EPYC), summing to 62 s.", "PBEsol+U search for the lowest filling of the orbitals (48 atoms, 4 k-points, spin-polarised, light settings): 23 s on 4 vCPUs (AMD EPYC).", "PBEsol+U relaxation (48 atoms, 18 k-points, spin-polarised, 6 steps): 35 s on 16 vCPUs (AMD EPYC).", "PBEsol+U single point with band energies, 2 runs (48 atoms, 75 k-points, spin-polarised): 87 s (bands at 56 k-points) and 95 s (bands at 33 k-points) on 16 vCPUs (AMD EPYC).", "PBEsol+U DFPT permittivity and Born charges with their ground state (48 atoms, 24 k-points, further k-points of its own for the field's response, spin-polarised): 84 s on 16 vCPUs (AMD EPYC).", "phonopy, phonon spectrum and thermal properties from given force constants (24 atoms): 4 s on 4 vCPUs (AMD EPYC).", "phonopy, phonon density of states from given force constants (24 atoms): 2 s on 4 vCPUs (AMD EPYC).", "phonopy, phonon dispersion from given force constants (24 atoms): 2 s on 4 vCPUs (AMD EPYC).", "Together these used 56 vCPU-hours."]}}